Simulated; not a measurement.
{"material": "BeCu on AlN(000-1)", "family": "contacts to nitride semiconductors", "design": {"semiconductor": "AlN", "face": "(000-1)", "contact": "BeCu"}, "name": "BeCu on AlN(000-1)", "semiconductor": "AlN", "semiconductor_face": "(000-1)", "contact": "BeCu", "contact_structure": "relaxed from COD 9008807", "contact_space_group": "Pm-3m", "spin": "none, so any magnetic order is left out", "terminating_element": null, "segregated_element": null, "method": "Periodic cells of alternating semiconductor and contact, each with two interfaces and its own orientation of the contact, which takes the strain. The learned potential PET-MAD chose each cell's endings and arrangement. Our DFT code then relaxed all but the semiconductor's middle in r²SCAN (PAW, 480 eV). A barrier joins r²SCAN's Fermi level to the bulk's HSE06 band edges through the electrostatic potential in that middle, with spin–orbit coupling in the valence edge. It is the named face's, and the interface energy is the mean of that face's and the opposite one's. The interface energy is against the bulk semiconductor and the strained contact, whose strain energy is the learned potential's, at the chemical potentials given, which are in the middle of any range that is left free, and against the pure element for any added atoms. That with no reservoir has each cell at the potentials that favour it least, of those that the two crystals allow. A relaxation has settled once its forces are under 0.12 eV/Å and the next step promises under 0.03 eV, or once they are under 0.35 eV/Å and two steps have gained under 0.03 eV.", "check_against_measurements": {"summary": "This method failed its comparison with measurements on such contacts. Against published electron barriers of 13 contacts on GaN and AlN, it was 1.16 eV off (root mean square), though studies of n-type and p-type layers differ by more than that among themselves. Within one study, the difference between two contacts was 1.00 eV off, which is worse than the 0.42 eV of predicting none. AlGaN₂, BN, most compounds and interface energies are unchecked. That comparison came before the search was made to favour stoichiometric faces, and a rerun of most of its cases was still worse than predicting none. The calculated gaps of GaN and AlN are 3.15 and 5.61 eV, against a measured 3.43 (Liu et al., MRS Proceedings) and 6.02 (Physical Review B 82, 075208, 2010). So these values are this method's, and aren't known to be a real contact's.", "properties": {}}, "notes": ["on this polar face the barrier is rough, as the potential's slope in the semiconductor's middle is followed in a straight line to the face", "every interface is clean and at 0 K; the search lets the outer 3 to 4 Å of each crystal mix, which for a reactive metal can take up most or all of the contact, as that may be only 11 Å thick", "the search is short and can miss the lowest arrangement, and the barriers have no image lowering or band bending", "the k-mesh is shifted to leave out the zone's centre, so states at a band's very edge aren't sampled; a negative barrier means that the Fermi level lies in the band, and its size is rough", "VASP supplied the band edges' small steps from the k-mesh to the true extrema, and the spin–orbit shift", "in choosing the cells, any more or less N than a stoichiometric face has was priced at whichever end of the semiconductor's range of chemical potentials favours it least", "the search could add or remove outer atoms, so the element that meets the contact needn't be the one that usually ends this face"], "electron_barrier_eV": 2.63, "hole_barrier_eV": 2.98, "hse06_band_gap_eV": 5.61, "interface_energy_J_per_m2": 1.78, "interface_energy_with_no_reservoir_J_per_m2": 1.82, "values_are": "means over the cells", "cells_without_a_result": 0, "barrier_standard_error_eV": 0.14, "barrier_standard_error_is": "from the 0.27 eV by which such a contact's cells usually scatter", "chemical_potentials_against_the_elements_eV": {"Al": -1.63, "N": -1.63, "Be": -0.11, "Cu": -0.11}, "cells": [{"contact_face": "(100)", "contact_strains_percent": [0.6, -3.2], "area_angstrom2": 41.8, "formula": "Al45Be29Cu30N45", "electron_barrier_eV": 2.72, "hole_barrier_eV": 2.89, "interface_energy_J_per_m2": 1.7, "rough_electron_barrier_at_the_opposite_face_eV": 2.48, "k_mesh": [6, 4, 1], "largest_force_eV_per_angstrom": 0.027, "relaxation_settled": true, "thickest_mixed_layer_angstrom": 0.0, "contact_atoms": 59, "contact_atoms_over_3.6_angstrom_from_the_semiconductors": 39, "structure_from_the_learned_potential": {"lattice_angstrom": [[4.659, 2.69, 0.0], [-6.212, 5.38, 0.0], [1.51, 0.802, 36.747]], "species": ["Cu", "Cu", "Cu", "Cu", "Cu", "Cu", "Be", "Be", "Be", "Be", "Be", "Be", "Cu", "Cu", "Cu", "Cu", "Cu", "Cu", "Al", "Al", "Al", "Al", "Al", "N", "N", "N", "N", "N", "Al", "Al", "Al", "Al", "Al", "N", "N", "N", "N", "N", "Al", "Al", "Al", "Al", "Al", "N", "N", "N", "N", "N", "Al", "Al", "Al", "Al", "Al", "N", "N", "N", "N", "N", "Al", "Al", "Al", "Al", "Al", "N", "N", "N", "N", "N", "Al", "Al", "Al", "Al", "Al", "N", "N", "N", "N", "N", "Al", "Al", "Al", "Al", "Al", "N", "N", "N", "N", "N", "Al", "Al", "Al", "Al", "Al", "N", "N", "N", "N", "N", "Al", "Al", "Al", "Al", "Al", "N", "N", "N", "N", "N", "Be", "Be", "Be", "Be", "Be", "Cu", "Cu", "Cu", "Cu", "Cu", "Cu", "Be", "Be", "Be", "Be", "Be", "Be", "Cu", "Cu", "Cu", "Cu", "Cu", "Cu", "Be", "Be", "Be", "Be", "Be", "Be", "Cu", "Cu", "Cu", "Cu", "Cu", "Cu", "Be", "Be", "Be", "Be", "Be", "Be"], "cartesian_positions_angstrom": [[2.852, 3.262, -15.213], [-2.066, 6.398, -15.209], [-3.106, 2.816, -15.204], [-0.771, 4.148, -15.198], [-4.405, 5.06, -15.191], [0.519, 1.91, -15.187], [-2.586, 4.617, -13.837], [-0.266, 5.938, -13.835], [2.362, 1.49, -13.823], [1.064, 3.71, -13.83], [-1.317, 2.35, -13.826], [-0.032, 0.103, -13.82], [0.526, 1.917, -12.541], [-4.403, 5.063, -12.54], [-0.778, 4.147, -12.516], [-3.121, 2.814, -12.492], [-2.076, 6.382, -12.449], [2.84, 3.257, -12.422], [0.017, 0.011, -10.331], [-1.538, 2.686, -10.306], [-0.001, 5.387, -10.278], [-3.109, 5.366, -10.247], [1.539, 2.685, -10.225], [3.116, 3.584, -9.694], [-1.552, 6.287, -9.688], [-3.096, 3.576, -9.669], [-0.005, 3.594, -9.657], [-4.659, 6.27, -9.652], [3.111, 3.586, -7.745], [-1.554, 6.282, -7.744], [-3.103, 3.58, -7.737], [-0.006, 3.59, -7.731], [-4.662, 6.271, -7.729], [1.555, 2.692, -7.186], [-3.102, 5.377, -7.184], [-0.003, 5.384, -7.18], [-1.552, 2.684, -7.176], [4.656, 2.689, -7.175], [-3.103, 5.379, -5.263], [-1.552, 2.688, -5.26], [-0.0, 5.381, -5.262], [-0.001, -0.001, -5.26], [1.555, 2.69, -5.264], [1.554, 0.896, -4.693], [-3.106, 3.586, -4.69], [-1.553, 6.276, -4.688], [3.105, 3.585, -4.688], [0.0, 3.586, -4.692], [1.553, 0.897, -2.781], [-3.106, 3.586, -2.781], [-1.553, 6.276, -2.781], [3.106, 3.586, -2.781], [0.0, 3.586, -2.781], [-3.106, 5.38, -2.193], [-1.553, 2.69, -2.193], [0.0, 5.38, -2.193], [0.0, 0.0, -2.193], [1.553, 2.69, -2.193], [-3.106, 5.38, -0.294], [-1.553, 2.69, -0.294], [0.0, 5.38, -0.294], [0.0, 0.0, -0.294], [1.553, 2.69, -0.294], [1.553, 0.897, 0.294], [-3.106, 3.586, 0.294], [-1.553, 6.276, 0.294], [3.106, 3.586, 0.294], [0.0, 3.586, 0.294], [1.553, 0.897, 2.193], [-3.106, 3.586, 2.193], [-1.553, 6.276, 2.193], [3.106, 3.586, 2.193], [0.0, 3.586, 2.193], [-3.106, 5.38, 2.781], [-1.553, 2.69, 2.781], [0.0, 5.38, 2.781], [0.0, 0.0, 2.781], [1.553, 2.69, 2.781], [-3.104, 5.38, 4.675], [-1.552, 2.689, 4.673], [0.001, 5.38, 4.673], [-0.0, -0.001, 4.675], [1.555, 2.691, 4.676], [1.553, 0.896, 5.273], [-3.106, 3.585, 5.278], [-1.55, 6.275, 5.283], [3.107, 3.589, 5.284], [-0.002, 3.586, 5.278], [-4.661, 6.274, 7.158], [-0.002, 3.586, 7.165], [-3.107, 3.586, 7.165], [-1.547, 6.274, 7.173], [3.107, 3.592, 7.175], [1.551, 2.687, 7.767], [-3.108, 5.38, 7.77], [-1.552, 8.068, 7.78], [0.009, 5.371, 7.79], [-1.557, 2.701, 7.793], [1.554, 2.679, 9.643], [-3.113, 5.39, 9.648], [-6.205, 5.377, 9.665], [0.023, 5.356, 9.679], [-1.564, 2.721, 9.684], [3.098, 3.598, 10.212], [-1.542, 6.256, 10.226], [1.551, 0.898, 10.26], [0.015, 3.56, 10.295], [-3.123, 3.616, 10.299], [3.043, 3.662, 11.785], [-1.476, 6.121, 11.802], [-3.332, 3.923, 11.893], [0.168, 3.264, 11.894], [1.526, 0.921, 11.894], [-1.586, 3.614, 13.401], [0.718, 4.964, 13.403], [-2.932, 5.814, 13.41], [1.97, 2.7, 13.415], [-5.161, 4.537, 13.419], [-0.248, 1.41, 13.423], [3.839, 2.266, 14.734], [2.542, 4.517, 14.749], [-1.081, 5.407, 14.757], [-3.392, 4.044, 14.795], [0.207, 3.186, 14.804], [1.517, 0.927, 14.832], [-2.877, 5.856, 16.114], [2.038, 2.73, 16.11], [0.734, 4.962, 16.131], [-0.564, 7.193, 16.112], [-0.312, 1.372, 16.111], [-1.595, 3.615, 16.133], [-3.407, 4.067, 17.486], [1.514, 0.926, 17.471], [0.222, 3.163, 17.484], [-1.076, 5.408, 17.49], [3.841, 2.268, 17.481], [2.546, 4.511, 17.49], [-2.889, 5.858, 18.837], [2.031, 2.716, 18.836], [0.736, 4.959, 18.841], [-0.558, 7.203, 18.832], [-0.298, 1.372, 18.829], [-1.594, 3.615, 18.84], [-3.405, 4.062, 20.188], [1.513, 0.925, 20.183], [0.22, 3.164, 20.185], [-1.078, 5.411, 20.188], [3.841, 2.269, 20.186], [2.55, 4.505, 20.187]]}, "structure_relaxed_in_r2scan": {"lattice_angstrom": [[4.659, 2.69, 0.0], [-6.212, 5.38, 0.0], [1.475, 0.792, 36.713]], "species": ["Cu", "Cu", "Cu", "Cu", "Cu", "Cu", "Be", "Be", "Be", "Be", "Be", "Be", "Cu", "Cu", "Cu", "Cu", "Cu", "Cu", "Al", "Al", "Al", "Al", "Al", "N", "N", "N", "N", "N", "Al", "Al", "Al", "Al", "Al", "N", "N", "N", "N", "N", "Al", "Al", "Al", "Al", "Al", "N", "N", "N", "N", "N", "Al", "Al", "Al", "Al", "Al", "N", "N", "N", "N", "N", "Al", "Al", "Al", "Al", "Al", "N", "N", "N", "N", "N", "Al", "Al", "Al", "Al", "Al", "N", "N", "N", "N", "N", "Al", "Al", "Al", "Al", "Al", "N", "N", "N", "N", "N", "Al", "Al", "Al", "Al", "Al", "N", "N", "N", "N", "N", "Al", "Al", "Al", "Al", "Al", "N", "N", "N", "N", "N", "Be", "Be", "Be", "Be", "Be", "Cu", "Cu", "Cu", "Cu", "Cu", "Cu", "Be", "Be", "Be", "Be", "Be", "Be", "Cu", "Cu", "Cu", "Cu", "Cu", "Cu", "Be", "Be", "Be", "Be", "Be", "Be", "Cu", "Cu", "Cu", "Cu", "Cu", "Cu", "Be", "Be", "Be", "Be", "Be", "Be"], "cartesian_positions_angstrom": [[2.881, 3.284, -15.18], [-2.038, 6.418, -15.182], [-3.086, 2.84, -15.174], [-0.75, 4.167, -15.179], [-4.389, 5.081, -15.17], [0.532, 1.928, -15.172], [-2.566, 4.638, -13.838], [-0.241, 5.962, -13.819], [2.378, 1.507, -13.833], [1.088, 3.728, -13.838], [-1.297, 2.374, -13.808], [-0.004, 0.123, -13.792], [0.549, 1.94, -12.533], [-4.372, 5.081, -12.528], [-0.746, 4.167, -12.52], [-3.099, 2.841, -12.496], [-2.059, 6.392, -12.467], [2.848, 3.276, -12.451], [0.015, 0.014, -10.331], [-1.538, 2.687, -10.318], [0.002, 5.394, -10.301], [-3.106, 5.372, -10.273], [1.546, 2.689, -10.261], [3.117, 3.587, -9.675], [-1.55, 6.289, -9.675], [-3.094, 3.579, -9.661], [-0.003, 3.597, -9.658], [-4.657, 6.274, -9.647], [3.108, 3.584, -7.763], [-1.555, 6.28, -7.764], [-3.104, 3.578, -7.758], [-0.007, 3.589, -7.756], [-4.664, 6.271, -7.751], [1.551, 2.691, -7.177], [-3.104, 5.376, -7.175], [-0.004, 5.382, -7.172], [-1.553, 2.684, -7.169], [4.655, 2.688, -7.166], [-3.106, 5.378, -5.271], [-1.554, 2.687, -5.268], [-0.002, 5.379, -5.27], [-0.003, -0.002, -5.267], [1.552, 2.69, -5.272], [1.552, 0.896, -4.684], [-3.107, 3.585, -4.682], [-1.554, 6.275, -4.681], [3.104, 3.585, -4.681], [-0.001, 3.586, -4.683], [1.553, 0.897, -2.781], [-3.106, 3.586, -2.781], [-1.553, 6.276, -2.781], [3.106, 3.586, -2.781], [0.0, 3.586, -2.781], [-3.106, 5.38, -2.193], [-1.553, 2.69, -2.193], [0.0, 5.38, -2.193], [0.0, 0.0, -2.193], [1.553, 2.69, -2.193], [-3.106, 5.38, -0.294], [-1.553, 2.69, -0.294], [0.0, 5.38, -0.294], [0.0, 0.0, -0.294], [1.553, 2.69, -0.294], [1.553, 0.897, 0.294], [-3.106, 3.586, 0.294], [-1.553, 6.276, 0.294], [3.106, 3.586, 0.294], [0.0, 3.586, 0.294], [1.553, 0.897, 2.193], [-3.106, 3.586, 2.193], [-1.553, 6.276, 2.193], [3.106, 3.586, 2.193], [0.0, 3.586, 2.193], [-3.106, 5.38, 2.781], [-1.553, 2.69, 2.781], [0.0, 5.38, 2.781], [0.0, 0.0, 2.781], [1.553, 2.69, 2.781], [-3.104, 5.379, 4.683], [-1.551, 2.687, 4.681], [0.002, 5.379, 4.681], [0.002, -0.002, 4.682], [1.557, 2.688, 4.685], [1.553, 0.893, 5.269], [-3.103, 3.585, 5.266], [-1.549, 6.275, 5.272], [3.111, 3.586, 5.274], [0.002, 3.585, 5.265], [-4.661, 6.269, 7.172], [0.004, 3.583, 7.164], [-3.102, 3.587, 7.165], [-1.545, 6.274, 7.176], [3.114, 3.586, 7.18], [1.557, 2.685, 7.743], [-3.102, 5.38, 7.751], [-1.55, 8.061, 7.781], [0.012, 5.372, 7.758], [-1.552, 2.697, 7.761], [1.561, 2.681, 9.636], [-3.101, 5.392, 9.649], [-6.205, 5.365, 9.7], [0.034, 5.358, 9.659], [-1.555, 2.724, 9.665], [3.096, 3.609, 10.208], [-1.524, 6.235, 10.243], [1.561, 0.902, 10.23], [0.024, 3.562, 10.244], [-3.115, 3.618, 10.256], [2.945, 3.76, 11.786], [-1.399, 5.91, 11.823], [-3.328, 3.919, 11.854], [0.162, 3.286, 11.853], [1.542, 0.962, 11.852], [-1.593, 3.636, 13.338], [0.686, 4.98, 13.336], [-2.971, 5.826, 13.367], [1.935, 2.702, 13.374], [-5.171, 4.56, 13.361], [-0.252, 1.419, 13.371], [3.822, 2.275, 14.648], [2.527, 4.526, 14.661], [-1.112, 5.435, 14.677], [-3.396, 4.042, 14.729], [0.178, 3.208, 14.741], [1.497, 0.937, 14.768], [-2.898, 5.87, 16.035], [2.018, 2.745, 16.026], [0.713, 4.973, 16.051], [-0.578, 7.2, 16.034], [-0.332, 1.38, 16.028], [-1.611, 3.628, 16.051], [-3.417, 4.078, 17.441], [1.493, 0.938, 17.428], [0.199, 3.171, 17.437], [-1.103, 5.42, 17.448], [3.824, 2.28, 17.435], [2.538, 4.522, 17.444], [-2.908, 5.87, 18.804], [2.01, 2.728, 18.799], [0.72, 4.968, 18.803], [-0.569, 7.21, 18.798], [-0.312, 1.382, 18.799], [-1.611, 3.626, 18.804], [-3.416, 4.074, 20.152], [1.495, 0.932, 20.145], [0.196, 3.173, 20.146], [-1.099, 5.421, 20.153], [3.828, 2.283, 20.148], [2.544, 4.518, 20.154]]}}, {"contact_face": "(100)", "contact_strains_percent": [1.7, 0.6], "area_angstrom2": 58.5, "formula": "Al63Be39Cu40N63", "electron_barrier_eV": 2.71, "hole_barrier_eV": 2.9, "interface_energy_J_per_m2": 1.77, "rough_electron_barrier_at_the_opposite_face_eV": 2.56, "k_mesh": [6, 4, 1], "largest_force_eV_per_angstrom": 0.015, "relaxation_settled": true, "thickest_mixed_layer_angstrom": 0.0, "contact_atoms": 79, "contact_atoms_over_3.6_angstrom_from_the_semiconductors": 52, "structure_from_the_learned_potential": {"lattice_angstrom": [[4.659, 2.69, 0.0], [-7.765, 8.069, 0.0], [-0.027, 3.442, 36.341]], "species": ["Cu", "Cu", "Cu", "Cu", "Cu", "Cu", "Cu", "Cu", "Be", "Be", "Be", "Be", "Be", "Be", "Be", "Be", "Cu", "Cu", "Cu", "Cu", "Cu", "Cu", "Cu", "Cu", "Al", "Al", "Al", "Al", "Al", "Al", "Al", "N", "N", "N", "N", "N", "N", "N", "Al", "Al", "Al", "Al", "Al", "Al", "Al", "N", "N", "N", "N", "N", "N", "N", "Al", "Al", "Al", "Al", "Al", "Al", "Al", "N", "N", "N", "N", "N", "N", "N", "Al", "Al", "Al", "Al", "Al", "Al", "Al", "N", "N", "N", "N", "N", "N", "N", "Al", "Al", "Al", "Al", "Al", "Al", "Al", "N", "N", "N", "N", "N", "N", "N", "Al", "Al", "Al", "Al", "Al", "Al", "Al", "N", "N", "N", "N", "N", "N", "N", "Al", "Al", "Al", "Al", "Al", "Al", "Al", "N", "N", "N", "N", "N", "N", "N", "Al", "Al", "Al", "Al", "Al", "Al", "Al", "N", "N", "N", "N", "N", "N", "N", "Al", "Al", "Al", "Al", "Al", "Al", "Al", "N", "N", "N", "N", "N", "N", "N", "Be", "Be", "Be", "Be", "Be", "Be", "Be", "Cu", "Cu", "Cu", "Cu", "Cu", "Cu", "Cu", "Cu", "Be", "Be", "Be", "Be", "Be", "Be", "Be", "Be", "Cu", "Cu", "Cu", "Cu", "Cu", "Cu", "Cu", "Cu", "Be", "Be", "Be", "Be", "Be", "Be", "Be", "Be", "Cu", "Cu", "Cu", "Cu", "Cu", "Cu", "Cu", "Cu", "Be", "Be", "Be", "Be", "Be", "Be", "Be", "Be"], "cartesian_positions_angstrom": [[-3.205, 8.387, -15.089], [0.869, 1.321, -15.092], [-1.842, 6.034, -15.089], [3.19, 2.677, -15.091], [-0.488, 3.682, -15.091], [-5.537, 7.026, -15.085], [1.828, 5.031, -15.084], [-4.183, 4.681, -15.078], [-5.047, 8.881, -13.764], [-0.976, 1.843, -13.758], [-2.74, 10.238, -13.755], [-3.664, 6.54, -13.745], [1.342, 3.159, -13.75], [-2.311, 4.204, -13.74], [-1.391, 7.866, -13.732], [-0.033, 5.511, -13.729], [1.838, 5.031, -12.509], [-4.17, 4.694, -12.504], [-5.537, 7.038, -12.508], [3.182, 2.666, -12.486], [0.855, 1.315, -12.477], [-3.234, 8.385, -12.44], [-0.501, 3.66, -12.421], [-1.859, 6.028, -12.391], [0.02, 5.394, -10.339], [-1.529, 8.071, -10.331], [1.558, 2.704, -10.3], [-3.095, 10.749, -10.284], [-4.669, 8.074, -10.246], [-1.558, 2.674, -10.232], [-3.122, 5.371, -10.209], [-1.543, 6.277, -9.704], [0.003, 3.597, -9.696], [-3.092, 8.958, -9.688], [1.55, 0.908, -9.668], [3.114, 3.574, -9.659], [-4.666, 6.28, -9.647], [-3.107, 3.578, -9.644], [-1.548, 6.278, -7.75], [0.001, 3.593, -7.748], [-3.1, 8.962, -7.745], [1.549, 0.903, -7.737], [3.108, 3.578, -7.733], [-4.666, 6.278, -7.727], [-3.11, 3.58, -7.725], [-3.103, 5.382, -7.186], [-1.548, 2.687, -7.184], [-4.659, 8.074, -7.182], [-3.102, 10.753, -7.179], [1.548, 2.694, -7.178], [-0.005, 5.379, -7.175], [-1.554, 8.063, -7.176], [-4.658, 8.072, -5.263], [-3.103, 5.381, -5.264], [-1.554, 8.067, -5.26], [-1.55, 2.689, -5.264], [-0.002, 5.378, -5.26], [0.002, -0.002, -5.262], [1.552, 2.691, -5.262], [1.553, 0.897, -4.69], [-4.659, 6.276, -4.693], [-3.106, 8.965, -4.688], [-3.106, 3.586, -4.694], [-1.553, 6.275, -4.687], [3.106, 3.586, -4.691], [-0.0, 3.586, -4.688], [1.553, 0.897, -2.781], [-4.659, 6.276, -2.781], [-3.106, 8.966, -2.781], [-3.106, 3.586, -2.781], [-1.553, 6.276, -2.781], [3.106, 3.586, -2.781], [0.0, 3.586, -2.781], [-4.659, 8.069, -2.193], [-3.106, 5.38, -2.193], [-1.553, 8.069, -2.193], [-1.553, 2.69, -2.193], [0.0, 5.38, -2.193], [0.0, 0.0, -2.193], [1.553, 2.69, -2.193], [-4.659, 8.069, -0.294], [-3.106, 5.38, -0.294], [-1.553, 8.069, -0.294], [-1.553, 2.69, -0.294], [0.0, 5.38, -0.294], [0.0, 0.0, -0.294], [1.553, 2.69, -0.294], [1.553, 0.897, 0.294], [-4.659, 6.276, 0.294], [-3.106, 8.966, 0.294], [-3.106, 3.586, 0.294], [-1.553, 6.276, 0.294], [3.106, 3.586, 0.294], [0.0, 3.586, 0.294], [1.553, 0.897, 2.193], [-4.659, 6.276, 2.193], [-3.106, 8.966, 2.193], [-3.106, 3.586, 2.193], [-1.553, 6.276, 2.193], [3.106, 3.586, 2.193], [0.0, 3.586, 2.193], [-4.659, 8.069, 2.781], [-3.106, 5.38, 2.781], [-1.553, 8.069, 2.781], [-1.553, 2.69, 2.781], [0.0, 5.38, 2.781], [0.0, 0.0, 2.781], [1.553, 2.69, 2.781], [-4.658, 8.072, 4.675], [-3.103, 5.379, 4.674], [-1.554, 8.069, 4.675], [-1.551, 2.69, 4.675], [0.001, 5.378, 4.675], [-0.0, 0.001, 4.675], [1.555, 2.69, 4.675], [1.551, 0.897, 5.278], [-4.658, 6.276, 5.269], [-3.106, 8.969, 5.283], [-3.106, 3.584, 5.277], [-1.55, 6.274, 5.281], [3.105, 3.588, 5.283], [0.002, 3.584, 5.282], [-4.66, 6.276, 7.152], [-3.107, 3.586, 7.164], [-6.214, 8.965, 7.166], [0.005, 3.581, 7.172], [3.103, 3.594, 7.173], [-1.548, 6.271, 7.172], [-3.108, 8.973, 7.174], [-4.662, 8.065, 7.766], [-3.111, 5.38, 7.767], [-1.55, 8.069, 7.77], [0.009, 5.368, 7.787], [-1.555, 2.7, 7.788], [1.56, 2.683, 7.788], [-0.006, 0.014, 7.791], [-4.662, 8.054, 9.645], [-3.119, 5.387, 9.647], [-1.543, 8.071, 9.651], [-1.562, 2.724, 9.674], [0.026, 5.348, 9.675], [1.577, 2.666, 9.674], [-0.016, 0.037, 9.682], [-3.114, 8.977, 10.198], [-1.542, 6.257, 10.203], [-4.663, 6.275, 10.264], [-3.123, 3.613, 10.281], [0.025, 3.545, 10.286], [-6.198, 8.94, 10.283], [3.08, 3.631, 10.29], [-3.147, 9.007, 11.764], [-1.504, 6.172, 11.772], [2.851, 3.945, 11.875], [0.182, 3.215, 11.875], [-3.272, 3.828, 11.899], [-6.087, 8.726, 11.902], [-4.684, 6.282, 11.903], [-1.515, 3.37, 13.362], [0.882, 4.777, 13.363], [-0.1, 1.107, 13.365], [2.134, 2.419, 13.367], [-2.894, 5.73, 13.391], [-4.27, 8.116, 13.395], [-0.454, 7.148, 13.402], [-6.483, 6.829, 13.404], [-0.997, 5.252, 14.65], [-3.738, 10.001, 14.651], [-2.365, 7.624, 14.657], [2.693, 4.243, 14.684], [0.338, 2.938, 14.687], [-3.321, 3.913, 14.722], [-6.061, 8.652, 14.728], [-4.687, 6.284, 14.754], [-0.137, 1.077, 16.004], [-1.487, 3.416, 16.003], [-2.832, 5.774, 15.998], [-4.201, 8.146, 15.997], [2.192, 2.423, 16.003], [0.842, 4.762, 16.002], [-0.524, 7.108, 15.997], [-1.894, 9.478, 15.997], [-3.728, 9.986, 17.324], [2.683, 4.262, 17.33], [-3.332, 3.926, 17.323], [-4.69, 6.282, 17.312], [-6.051, 8.636, 17.321], [0.354, 2.919, 17.33], [-1.0, 5.263, 17.326], [-2.364, 7.624, 17.319], [-0.13, 1.068, 18.632], [-1.491, 3.423, 18.635], [-2.848, 5.778, 18.629], [-4.206, 8.13, 18.629], [2.2, 2.412, 18.637], [0.841, 4.767, 18.633], [-0.52, 7.121, 18.62], [-1.879, 9.474, 18.618], [-3.715, 9.974, 19.943], [2.687, 4.258, 19.943], [-3.337, 3.929, 19.935], [-4.695, 6.28, 19.929], [-6.05, 8.627, 19.934], [0.354, 2.917, 19.94], [-1.006, 5.278, 19.94], [-2.361, 7.629, 19.94]]}, "structure_relaxed_in_r2scan": {"lattice_angstrom": [[4.659, 2.69, 0.0], [-7.765, 8.069, 0.0], [-0.049, 3.423, 36.421]], "species": ["Cu", "Cu", "Cu", "Cu", "Cu", "Cu", "Cu", "Cu", "Be", "Be", "Be", "Be", "Be", "Be", "Be", "Be", "Cu", "Cu", "Cu", "Cu", "Cu", "Cu", "Cu", "Cu", "Al", "Al", "Al", "Al", "Al", "Al", "Al", "N", "N", "N", "N", "N", "N", "N", "Al", "Al", "Al", "Al", "Al", "Al", "Al", "N", "N", "N", "N", "N", "N", "N", "Al", "Al", "Al", "Al", "Al", "Al", "Al", "N", "N", "N", "N", "N", "N", "N", "Al", "Al", "Al", "Al", "Al", "Al", "Al", "N", "N", "N", "N", "N", "N", "N", "Al", "Al", "Al", "Al", "Al", "Al", "Al", "N", "N", "N", "N", "N", "N", "N", "Al", "Al", "Al", "Al", "Al", "Al", "Al", "N", "N", "N", "N", "N", "N", "N", "Al", "Al", "Al", "Al", "Al", "Al", "Al", "N", "N", "N", "N", "N", "N", "N", "Al", "Al", "Al", "Al", "Al", "Al", "Al", "N", "N", "N", "N", "N", "N", "N", "Al", "Al", "Al", "Al", "Al", "Al", "Al", "N", "N", "N", "N", "N", "N", "N", "Be", "Be", "Be", "Be", "Be", "Be", "Be", "Cu", "Cu", "Cu", "Cu", "Cu", "Cu", "Cu", "Cu", "Be", "Be", "Be", "Be", "Be", "Be", "Be", "Be", "Cu", "Cu", "Cu", "Cu", "Cu", "Cu", "Cu", "Cu", "Be", "Be", "Be", "Be", "Be", "Be", "Be", "Be", "Cu", "Cu", "Cu", "Cu", "Cu", "Cu", "Cu", "Cu", "Be", "Be", "Be", "Be", "Be", "Be", "Be", "Be"], "cartesian_positions_angstrom": [[-3.185, 8.402, -15.108], [0.887, 1.333, -15.11], [-1.824, 6.047, -15.105], [3.204, 2.694, -15.108], [-0.47, 3.695, -15.107], [-5.522, 7.037, -15.106], [1.842, 5.045, -15.102], [-4.169, 4.692, -15.098], [-5.023, 8.895, -13.801], [-0.955, 1.857, -13.796], [-2.724, 10.254, -13.788], [-3.654, 6.557, -13.793], [1.359, 3.17, -13.781], [-2.296, 4.213, -13.786], [-1.374, 7.884, -13.763], [-0.016, 5.52, -13.75], [1.858, 5.038, -12.519], [-4.159, 4.704, -12.521], [-5.519, 7.053, -12.52], [3.203, 2.689, -12.507], [0.889, 1.321, -12.499], [-3.215, 8.406, -12.475], [-0.483, 3.662, -12.463], [-1.861, 6.038, -12.452], [0.02, 5.396, -10.34], [-1.532, 8.072, -10.334], [1.56, 2.707, -10.318], [-3.095, 10.75, -10.302], [-4.664, 8.075, -10.278], [-1.554, 2.68, -10.266], [-3.114, 5.376, -10.255], [-1.54, 6.28, -9.684], [0.006, 3.599, -9.682], [-3.093, 8.96, -9.674], [1.552, 0.908, -9.667], [3.116, 3.578, -9.656], [-4.662, 6.281, -9.648], [-3.103, 3.584, -9.644], [-1.55, 6.276, -7.768], [-0.001, 3.591, -7.767], [-3.102, 8.96, -7.763], [1.547, 0.901, -7.761], [3.106, 3.578, -7.755], [-4.666, 6.277, -7.752], [-3.11, 3.581, -7.749], [-3.105, 5.381, -7.176], [-1.55, 2.687, -7.175], [-4.662, 8.073, -7.175], [-3.104, 10.753, -7.172], [1.548, 2.692, -7.171], [-0.005, 5.378, -7.168], [-1.555, 8.064, -7.168], [-4.66, 8.071, -5.271], [-3.106, 5.38, -5.272], [-1.555, 8.067, -5.268], [-1.552, 2.688, -5.271], [-0.003, 5.378, -5.268], [-0.0, -0.002, -5.27], [1.55, 2.69, -5.27], [1.552, 0.896, -4.682], [-4.66, 6.276, -4.684], [-3.107, 8.965, -4.681], [-3.106, 3.586, -4.684], [-1.554, 6.275, -4.68], [3.105, 3.585, -4.683], [-0.001, 3.586, -4.68], [1.553, 0.897, -2.781], [-4.659, 6.276, -2.781], [-3.106, 8.966, -2.781], [-3.106, 3.586, -2.781], [-1.553, 6.276, -2.781], [3.106, 3.586, -2.781], [0.0, 3.586, -2.781], [-4.659, 8.069, -2.193], [-3.106, 5.38, -2.193], [-1.553, 8.069, -2.193], [-1.553, 2.69, -2.193], [0.0, 5.38, -2.193], [0.0, 0.0, -2.193], [1.553, 2.69, -2.193], [-4.659, 8.069, -0.294], [-3.106, 5.38, -0.294], [-1.553, 8.069, -0.294], [-1.553, 2.69, -0.294], [0.0, 5.38, -0.294], [0.0, 0.0, -0.294], [1.553, 2.69, -0.294], [1.553, 0.897, 0.294], [-4.659, 6.276, 0.294], [-3.106, 8.966, 0.294], [-3.106, 3.586, 0.294], [-1.553, 6.276, 0.294], [3.106, 3.586, 0.294], [0.0, 3.586, 0.294], [1.553, 0.897, 2.193], [-4.659, 6.276, 2.193], [-3.106, 8.966, 2.193], [-3.106, 3.586, 2.193], [-1.553, 6.276, 2.193], [3.106, 3.586, 2.193], [0.0, 3.586, 2.193], [-4.659, 8.069, 2.781], [-3.106, 5.38, 2.781], [-1.553, 8.069, 2.781], [-1.553, 2.69, 2.781], [0.0, 5.38, 2.781], [0.0, 0.0, 2.781], [1.553, 2.69, 2.781], [-4.657, 8.072, 4.683], [-3.104, 5.38, 4.682], [-1.554, 8.069, 4.682], [-1.552, 2.691, 4.681], [0.001, 5.379, 4.682], [-0.0, 0.002, 4.682], [1.554, 2.69, 4.681], [1.552, 0.898, 5.268], [-4.659, 6.277, 5.263], [-3.104, 8.97, 5.273], [-3.105, 3.586, 5.268], [-1.549, 6.276, 5.272], [3.105, 3.589, 5.272], [0.002, 3.586, 5.271], [-4.661, 6.276, 7.16], [-3.106, 3.588, 7.168], [-6.212, 8.967, 7.168], [0.007, 3.581, 7.173], [3.105, 3.596, 7.173], [-1.546, 6.274, 7.177], [-3.106, 8.974, 7.178], [-4.66, 8.067, 7.744], [-3.108, 5.383, 7.744], [-1.552, 8.07, 7.759], [0.01, 5.368, 7.766], [-1.553, 2.702, 7.765], [1.563, 2.686, 7.765], [-0.006, 0.015, 7.768], [-4.663, 8.055, 9.64], [-3.12, 5.388, 9.641], [-1.545, 8.071, 9.663], [-1.559, 2.728, 9.67], [0.033, 5.347, 9.672], [1.581, 2.668, 9.67], [-0.013, 0.045, 9.674], [-3.118, 8.987, 10.19], [-1.538, 6.252, 10.196], [-4.659, 6.279, 10.232], [-3.119, 3.62, 10.25], [0.032, 3.543, 10.267], [-6.193, 8.941, 10.249], [3.082, 3.638, 10.268], [-3.219, 9.058, 11.76], [-1.51, 6.098, 11.768], [2.852, 3.939, 11.861], [0.178, 3.199, 11.862], [-3.257, 3.836, 11.87], [-6.077, 8.733, 11.87], [-4.649, 6.296, 11.866], [-1.523, 3.363, 13.344], [0.874, 4.78, 13.343], [-0.096, 1.098, 13.348], [2.127, 2.409, 13.347], [-2.912, 5.717, 13.371], [-4.284, 8.099, 13.373], [-0.461, 7.143, 13.374], [-6.484, 6.822, 13.374], [-1.005, 5.246, 14.627], [-3.742, 9.993, 14.626], [-2.371, 7.616, 14.641], [2.695, 4.227, 14.664], [0.326, 2.945, 14.67], [-3.322, 3.898, 14.715], [-6.071, 8.65, 14.716], [-4.697, 6.275, 14.731], [-0.142, 1.074, 15.974], [-1.492, 3.406, 15.974], [-2.838, 5.763, 15.959], [-4.211, 8.142, 15.957], [2.182, 2.418, 15.971], [0.841, 4.752, 15.972], [-0.526, 7.095, 15.963], [-1.901, 9.474, 15.963], [-3.733, 9.981, 17.321], [2.68, 4.252, 17.336], [-3.337, 3.922, 17.324], [-4.696, 6.275, 17.308], [-6.056, 8.628, 17.322], [0.345, 2.918, 17.336], [-1.01, 5.256, 17.325], [-2.371, 7.618, 17.311], [-0.134, 1.064, 18.653], [-1.5, 3.419, 18.66], [-2.856, 5.775, 18.652], [-4.211, 8.123, 18.651], [2.194, 2.402, 18.658], [0.837, 4.762, 18.655], [-0.526, 7.114, 18.641], [-1.884, 9.466, 18.64], [-3.72, 9.971, 19.974], [2.684, 4.253, 19.976], [-3.346, 3.923, 19.966], [-4.706, 6.27, 19.959], [-6.058, 8.619, 19.961], [0.346, 2.914, 19.97], [-1.009, 5.274, 19.971], [-2.364, 7.626, 19.969]]}}, {"contact_face": "(110)", "contact_strains_percent": [2.7, 0.6], "area_angstrom2": 41.8, "formula": "Al45Be28Cu25N45", "electron_barrier_eV": 2.64, "hole_barrier_eV": 2.97, "interface_energy_J_per_m2": 1.75, "rough_electron_barrier_at_the_opposite_face_eV": 2.85, "k_mesh": [6, 4, 1], "largest_force_eV_per_angstrom": 0.022, "relaxation_settled": true, "thickest_mixed_layer_angstrom": 0.0, "contact_atoms": 53, "contact_atoms_over_3.6_angstrom_from_the_semiconductors": 36, "structure_from_the_learned_potential": {"lattice_angstrom": [[4.659, 2.69, 0.0], [-6.212, 5.38, 0.0], [-0.142, 3.107, 35.755]], "species": ["Cu", "Cu", "Cu", "Cu", "Be", "Be", "Be", "Be", "Be", "Be", "Be", "Be", "Cu", "Cu", "Cu", "Cu", "Al", "Al", "Al", "Al", "Al", "N", "N", "N", "N", "N", "Al", "Al", "Al", "Al", "Al", "N", "N", "N", "N", "N", "Al", "Al", "Al", "Al", "Al", "N", "N", "N", "N", "N", "Al", "Al", "Al", "Al", "Al", "N", "N", "N", "N", "N", "Al", "Al", "Al", "Al", "Al", "N", "N", "N", "N", "N", "Al", "Al", "Al", "Al", "Al", "N", "N", "N", "N", "N", "Al", "Al", "Al", "Al", "Al", "N", "N", "N", "N", "N", "Al", "Al", "Al", "Al", "Al", "N", "N", "N", "N", "N", "Al", "Al", "Al", "Al", "Al", "N", "N", "N", "N", "N", "Be", "Be", "Be", "Be", "Cu", "Cu", "Cu", "Be", "Cu", "Cu", "Be", "Be", "Be", "Be", "Be", "Be", "Be", "Cu", "Cu", "Cu", "Cu", "Be", "Be", "Be", "Be", "Cu", "Cu", "Cu", "Cu", "Be", "Be", "Be", "Be", "Cu", "Cu", "Cu", "Cu"], "cartesian_positions_angstrom": [[3.226, 2.743, -14.6], [0.932, 1.349, -14.598], [-1.042, 4.722, -14.596], [-3.342, 3.402, -14.589], [-0.854, 7.064, -14.441], [1.081, 3.723, -14.439], [-1.194, 2.383, -14.431], [-3.139, 5.764, -14.424], [0.129, 5.407, -12.826], [-0.237, 0.677, -12.79], [2.07, 2.071, -12.78], [-2.182, 4.068, -12.714], [-4.333, 5.067, -12.594], [2.262, 4.403, -12.584], [-0.053, 3.038, -12.492], [-2.007, 6.427, -12.478], [0.004, 5.381, -10.295], [-1.537, 8.057, -10.283], [1.55, 2.707, -10.28], [-1.554, 2.683, -10.263], [-3.111, 5.377, -10.26], [3.116, 3.578, -9.676], [1.552, 0.907, -9.675], [-1.551, 6.268, -9.668], [-0.004, 3.591, -9.668], [-3.105, 3.584, -9.663], [1.552, 0.9, -7.748], [3.108, 3.584, -7.748], [-3.108, 3.585, -7.744], [-0.001, 3.588, -7.742], [-1.552, 6.274, -7.741], [-6.21, 5.378, -7.179], [1.553, 2.692, -7.179], [-1.553, 2.687, -7.178], [-3.108, 5.38, -7.179], [-0.001, 5.379, -7.174], [-3.106, 5.38, -5.265], [-1.552, 2.689, -5.265], [0.0, 5.38, -5.262], [0.001, -0.0, -5.265], [1.554, 2.69, -5.265], [1.553, 0.897, -4.688], [-3.105, 3.586, -4.688], [-1.554, 6.276, -4.688], [3.106, 3.585, -4.688], [0.0, 3.586, -4.688], [1.553, 0.897, -2.781], [-3.106, 3.586, -2.781], [-1.553, 6.276, -2.781], [3.106, 3.586, -2.781], [0.0, 3.586, -2.781], [-3.106, 5.38, -2.193], [-1.553, 2.69, -2.193], [0.0, 5.38, -2.193], [0.0, 0.0, -2.193], [1.553, 2.69, -2.193], [-3.106, 5.38, -0.294], [-1.553, 2.69, -0.294], [0.0, 5.38, -0.294], [0.0, 0.0, -0.294], [1.553, 2.69, -0.294], [1.553, 0.897, 0.294], [-3.106, 3.586, 0.294], [-1.553, 6.276, 0.294], [3.106, 3.586, 0.294], [0.0, 3.586, 0.294], [1.553, 0.897, 2.193], [-3.106, 3.586, 2.193], [-1.553, 6.276, 2.193], [3.106, 3.586, 2.193], [0.0, 3.586, 2.193], [-3.106, 5.38, 2.781], [-1.553, 2.69, 2.781], [0.0, 5.38, 2.781], [0.0, 0.0, 2.781], [1.553, 2.69, 2.781], [-3.106, 5.379, 4.672], [-1.552, 2.69, 4.68], [-0.0, 5.38, 4.672], [0.001, -0.0, 4.68], [1.555, 2.69, 4.675], [1.558, 0.897, 5.278], [-3.111, 3.588, 5.278], [-1.554, 6.27, 5.278], [3.105, 3.585, 5.28], [0.003, 3.59, 5.277], [-1.554, 6.268, 7.166], [-3.113, 3.59, 7.166], [0.004, 3.591, 7.167], [1.559, 0.898, 7.167], [3.104, 3.586, 7.174], [-1.556, 2.703, 7.751], [-1.542, 8.06, 7.751], [1.547, 2.686, 7.783], [-0.003, 5.383, 7.801], [-3.104, 5.375, 7.801], [-1.55, 2.68, 9.622], [-0.008, 0.007, 9.623], [1.569, 2.699, 9.682], [-0.015, 5.386, 9.693], [-3.108, 5.363, 9.694], [3.12, 3.594, 10.162], [-0.009, 3.589, 10.267], [-4.661, 6.266, 10.267], [-1.572, 6.29, 10.293], [-3.103, 3.562, 10.294], [-2.96, 3.226, 11.841], [-1.784, 6.572, 11.843], [-0.118, 3.526, 11.859], [-4.774, 6.204, 11.859], [-0.988, 1.233, 12.008], [-5.844, 5.163, 13.615], [-1.556, 3.118, 13.617], [0.6, 2.136, 13.651], [0.798, 4.556, 13.632], [-3.418, 6.476, 13.632], [-3.71, 4.18, 13.763], [-1.334, 5.455, 13.768], [2.828, 3.422, 13.891], [-2.328, 7.177, 15.569], [-2.71, 2.459, 15.568], [-4.647, 5.819, 15.513], [-0.388, 3.822, 15.514], [-0.563, 1.466, 15.609], [-2.514, 4.814, 15.612], [1.703, 2.776, 15.627], [-0.192, 6.175, 15.612], [2.912, 3.47, 17.473], [-3.681, 4.134, 17.492], [0.572, 2.122, 17.518], [-1.365, 5.499, 17.489], [-1.549, 3.142, 17.442], [-3.51, 6.495, 17.445], [0.768, 4.472, 17.443], [-5.814, 5.156, 17.442], [-2.723, 2.466, 19.286], [-4.666, 5.823, 19.314], [-0.388, 3.8, 19.301], [-2.328, 7.168, 19.282], [-2.53, 4.826, 19.376], [1.754, 2.796, 19.38], [-0.194, 6.153, 19.377], [-0.596, 1.454, 19.378]]}, "structure_relaxed_in_r2scan": {"lattice_angstrom": [[4.659, 2.69, 0.0], [-6.212, 5.38, 0.0], [-0.196, 3.096, 35.832]], "species": ["Cu", "Cu", "Cu", "Cu", "Be", "Be", "Be", "Be", "Be", "Be", "Be", "Be", "Cu", "Cu", "Cu", "Cu", "Al", "Al", "Al", "Al", "Al", "N", "N", "N", "N", "N", "Al", "Al", "Al", "Al", "Al", "N", "N", "N", "N", "N", "Al", "Al", "Al", "Al", "Al", "N", "N", "N", "N", "N", "Al", "Al", "Al", "Al", "Al", "N", "N", "N", "N", "N", "Al", "Al", "Al", "Al", "Al", "N", "N", "N", "N", "N", "Al", "Al", "Al", "Al", "Al", "N", "N", "N", "N", "N", "Al", "Al", "Al", "Al", "Al", "N", "N", "N", "N", "N", "Al", "Al", "Al", "Al", "Al", "N", "N", "N", "N", "N", "Al", "Al", "Al", "Al", "Al", "N", "N", "N", "N", "N", "Be", "Be", "Be", "Be", "Cu", "Cu", "Cu", "Be", "Cu", "Cu", "Be", "Be", "Be", "Be", "Be", "Be", "Be", "Cu", "Cu", "Cu", "Cu", "Be", "Be", "Be", "Be", "Cu", "Cu", "Cu", "Cu", "Be", "Be", "Be", "Be", "Cu", "Cu", "Cu", "Cu"], "cartesian_positions_angstrom": [[3.252, 2.767, -14.621], [0.97, 1.348, -14.63], [-1.012, 4.732, -14.626], [-3.304, 3.41, -14.623], [-0.824, 7.071, -14.498], [1.105, 3.738, -14.505], [-1.149, 2.391, -14.489], [-3.105, 5.787, -14.476], [0.156, 5.416, -12.84], [-0.206, 0.696, -12.796], [2.098, 2.07, -12.79], [-2.148, 4.078, -12.726], [-4.292, 5.072, -12.646], [2.297, 4.42, -12.647], [-0.017, 3.059, -12.544], [-1.963, 6.437, -12.533], [-0.005, 5.382, -10.303], [-1.546, 8.061, -10.299], [1.543, 2.702, -10.293], [-1.551, 2.685, -10.292], [-3.109, 5.384, -10.286], [3.107, 3.581, -9.67], [1.55, 0.903, -9.668], [-1.553, 6.273, -9.657], [-0.007, 3.593, -9.658], [-3.106, 3.586, -9.672], [1.55, 0.897, -7.764], [3.104, 3.585, -7.765], [-3.108, 3.586, -7.766], [-0.004, 3.586, -7.757], [-1.556, 6.275, -7.756], [-6.214, 5.38, -7.171], [1.551, 2.689, -7.172], [-1.557, 2.688, -7.171], [-3.11, 5.378, -7.171], [-0.001, 5.38, -7.17], [-3.108, 5.379, -5.271], [-1.555, 2.689, -5.272], [-0.001, 5.379, -5.27], [-0.002, -0.0, -5.271], [1.552, 2.689, -5.272], [1.551, 0.896, -4.68], [-3.107, 3.586, -4.68], [-1.555, 6.276, -4.681], [3.104, 3.586, -4.68], [-0.002, 3.586, -4.681], [1.553, 0.897, -2.781], [-3.106, 3.586, -2.781], [-1.553, 6.276, -2.781], [3.106, 3.586, -2.781], [0.0, 3.586, -2.781], [-3.106, 5.38, -2.193], [-1.553, 2.69, -2.193], [0.0, 5.38, -2.193], [0.0, 0.0, -2.193], [1.553, 2.69, -2.193], [-3.106, 5.38, -0.294], [-1.553, 2.69, -0.294], [0.0, 5.38, -0.294], [0.0, 0.0, -0.294], [1.553, 2.69, -0.294], [1.553, 0.897, 0.294], [-3.106, 3.586, 0.294], [-1.553, 6.276, 0.294], [3.106, 3.586, 0.294], [0.0, 3.586, 0.294], [1.553, 0.897, 2.193], [-3.106, 3.586, 2.193], [-1.553, 6.276, 2.193], [3.106, 3.586, 2.193], [0.0, 3.586, 2.193], [-3.106, 5.38, 2.781], [-1.553, 2.69, 2.781], [0.0, 5.38, 2.781], [0.0, 0.0, 2.781], [1.553, 2.69, 2.781], [-3.105, 5.379, 4.675], [-1.552, 2.69, 4.684], [0.001, 5.38, 4.676], [0.002, -0.0, 4.685], [1.557, 2.692, 4.68], [1.56, 0.897, 5.269], [-3.109, 3.589, 5.271], [-1.552, 6.27, 5.271], [3.109, 3.587, 5.274], [0.005, 3.591, 5.268], [-1.549, 6.268, 7.169], [-3.11, 3.592, 7.169], [0.007, 3.592, 7.166], [1.563, 0.897, 7.167], [3.108, 3.587, 7.18], [-1.552, 2.707, 7.735], [-1.537, 8.06, 7.735], [1.549, 2.686, 7.761], [0.002, 5.383, 7.786], [-3.1, 5.378, 7.788], [-1.546, 2.678, 9.622], [-0.005, 0.009, 9.623], [1.573, 2.699, 9.671], [-0.008, 5.382, 9.692], [-3.106, 5.368, 9.696], [3.124, 3.595, 10.126], [-0.003, 3.586, 10.25], [-4.659, 6.271, 10.252], [-1.563, 6.292, 10.276], [-3.096, 3.564, 10.276], [-2.964, 3.276, 11.836], [-1.725, 6.547, 11.838], [-0.115, 3.458, 11.837], [-4.841, 6.238, 11.837], [-1.077, 1.176, 12.025], [-5.859, 5.155, 13.599], [-1.572, 3.103, 13.601], [0.584, 2.136, 13.639], [0.795, 4.562, 13.59], [-3.428, 6.494, 13.588], [-3.725, 4.192, 13.747], [-1.354, 5.439, 13.755], [2.813, 3.418, 13.947], [-2.355, 7.186, 15.571], [-2.726, 2.44, 15.573], [-4.655, 5.808, 15.51], [-0.406, 3.831, 15.508], [-0.555, 1.473, 15.594], [-2.531, 4.807, 15.6], [1.665, 2.763, 15.648], [-0.209, 6.169, 15.593], [2.906, 3.471, 17.468], [-3.703, 4.132, 17.49], [0.55, 2.111, 17.54], [-1.377, 5.499, 17.484], [-1.568, 3.142, 17.466], [-3.525, 6.496, 17.48], [0.754, 4.467, 17.473], [-5.83, 5.144, 17.452], [-2.742, 2.473, 19.332], [-4.69, 5.821, 19.348], [-0.407, 3.794, 19.341], [-2.342, 7.167, 19.317], [-2.548, 4.828, 19.393], [1.737, 2.792, 19.398], [-0.209, 6.145, 19.381], [-0.616, 1.458, 19.395]]}}, {"contact_face": "(110)", "contact_strains_percent": [0.6, -4.2], "area_angstrom2": 58.5, "formula": "Al63Be41Cu39N63", "electron_barrier_eV": 2.45, "hole_barrier_eV": 3.16, "interface_energy_J_per_m2": 1.9, "rough_electron_barrier_at_the_opposite_face_eV": 2.93, "k_mesh": [6, 4, 1], "largest_force_eV_per_angstrom": 0.028, "relaxation_settled": true, "thickest_mixed_layer_angstrom": 0.0, "contact_atoms": 80, "contact_atoms_over_3.6_angstrom_from_the_semiconductors": 57, "structure_from_the_learned_potential": {"lattice_angstrom": [[4.659, 2.69, 0.0], [-7.765, 8.069, 0.0], [2.148, -0.816, 35.942]], "species": ["Cu", "Cu", "Cu", "Cu", "Cu", "Cu", "Be", "Be", "Be", "Be", "Be", "Be", "Be", "Be", "Be", "Be", "Be", "Be", "Cu", "Cu", "Cu", "Cu", "Cu", "Cu", "Al", "Al", "Al", "Al", "Al", "Al", "Al", "N", "N", "N", "N", "N", "N", "N", "Al", "Al", "Al", "Al", "Al", "Al", "Al", "N", "N", "N", "N", "N", "N", "N", "Al", "Al", "Al", "Al", "Al", "Al", "Al", "N", "N", "N", "N", "N", "N", "N", "Al", "Al", "Al", "Al", "Al", "Al", "Al", "N", "N", "N", "N", "N", "N", "N", "Al", "Al", "Al", "Al", "Al", "Al", "Al", "N", "N", "N", "N", "N", "N", "N", "Al", "Al", "Al", "Al", "Al", "Al", "Al", "N", "N", "N", "N", "N", "N", "N", "Al", "Al", "Al", "Al", "Al", "Al", "Al", "N", "N", "N", "N", "N", "N", "N", "Al", "Al", "Al", "Al", "Al", "Al", "Al", "N", "N", "N", "N", "N", "N", "N", "Al", "Al", "Al", "Al", "Al", "Al", "Al", "N", "N", "N", "N", "N", "N", "N", "Be", "Be", "Be", "Be", "Cu", "Be", "Cu", "Cu", "Cu", "Cu", "Cu", "Cu", "Be", "Be", "Be", "Cu", "Cu", "Be", "Be", "Be", "Be", "Be", "Be", "Be", "Be", "Be", "Cu", "Cu", "Cu", "Cu", "Cu", "Cu", "Be", "Be", "Be", "Be", "Be", "Be", "Cu", "Cu", "Cu", "Cu", "Cu", "Cu", "Be", "Be", "Be", "Be", "Be", "Be", "Cu", "Cu", "Cu", "Cu", "Cu", "Cu"], "cartesian_positions_angstrom": [[-4.32, 5.015, -14.697], [-3.775, 9.469, -14.686], [-0.153, 3.235, -14.642], [-6.123, 8.159, -14.603], [-1.96, 6.343, -14.599], [2.166, 4.541, -14.577], [-4.052, 7.233, -14.467], [-2.261, 4.091, -14.453], [-1.71, 8.598, -14.468], [-0.433, 0.97, -14.443], [0.13, 5.477, -14.433], [1.926, 2.315, -14.434], [-3.238, 5.596, -12.857], [-1.238, 2.602, -12.832], [-2.738, 10.121, -12.823], [-4.83, 8.855, -12.817], [-0.692, 7.1, -12.777], [0.912, 3.822, -12.738], [-1.117, 4.864, -12.591], [-2.832, 7.824, -12.58], [0.783, 1.56, -12.542], [-5.275, 6.671, -12.525], [3.031, 3.056, -12.476], [1.317, 6.038, -12.436], [-3.095, 5.372, -10.302], [-1.549, 2.7, -10.294], [-4.638, 8.058, -10.28], [-0.002, 0.013, -10.281], [-1.556, 8.081, -10.275], [1.55, 2.682, -10.257], [-0.009, 5.369, -10.251], [-6.2, 8.956, -9.674], [3.102, 3.595, -9.672], [-3.106, 8.98, -9.67], [-1.554, 6.28, -9.672], [-4.648, 6.266, -9.673], [-3.109, 3.583, -9.67], [-0.0, 3.579, -9.656], [-6.207, 8.962, -7.747], [-3.105, 8.97, -7.748], [-1.556, 6.277, -7.748], [-4.656, 6.274, -7.748], [3.105, 3.589, -7.744], [-0.002, 3.584, -7.74], [-3.106, 3.586, -7.743], [1.555, 2.687, -7.178], [-4.654, 8.067, -7.179], [0.0, 0.004, -7.179], [-1.552, 8.07, -7.18], [-3.106, 5.377, -7.177], [-0.002, 5.38, -7.178], [-1.555, 2.689, -7.174], [-4.658, 8.068, -5.267], [-3.104, 5.38, -5.265], [-1.552, 8.07, -5.267], [-1.553, 2.689, -5.263], [-0.0, 5.38, -5.266], [0.001, -0.0, -5.266], [1.554, 2.689, -5.266], [1.554, 0.896, -4.688], [-4.658, 6.275, -4.688], [-3.106, 8.966, -4.689], [-3.106, 3.586, -4.688], [-1.553, 6.277, -4.688], [3.106, 3.585, -4.688], [0.0, 3.585, -4.689], [1.553, 0.897, -2.781], [-4.659, 6.276, -2.781], [-3.106, 8.966, -2.781], [-3.106, 3.586, -2.781], [-1.553, 6.276, -2.781], [3.106, 3.586, -2.781], [0.0, 3.586, -2.781], [-4.659, 8.069, -2.193], [-3.106, 5.38, -2.193], [-1.553, 8.069, -2.193], [-1.553, 2.69, -2.193], [0.0, 5.38, -2.193], [0.0, 0.0, -2.193], [1.553, 2.69, -2.193], [-4.659, 8.069, -0.294], [-3.106, 5.38, -0.294], [-1.553, 8.069, -0.294], [-1.553, 2.69, -0.294], [0.0, 5.38, -0.294], [0.0, 0.0, -0.294], [1.553, 2.69, -0.294], [1.553, 0.897, 0.294], [-4.659, 6.276, 0.294], [-3.106, 8.966, 0.294], [-3.106, 3.586, 0.294], [-1.553, 6.276, 0.294], [3.106, 3.586, 0.294], [0.0, 3.586, 0.294], [1.553, 0.897, 2.193], [-4.659, 6.276, 2.193], [-3.106, 8.966, 2.193], [-3.106, 3.586, 2.193], [-1.553, 6.276, 2.193], [3.106, 3.586, 2.193], [0.0, 3.586, 2.193], [-4.659, 8.069, 2.781], [-3.106, 5.38, 2.781], [-1.553, 8.069, 2.781], [-1.553, 2.69, 2.781], [0.0, 5.38, 2.781], [0.0, 0.0, 2.781], [1.553, 2.69, 2.781], [-4.66, 8.073, 4.674], [-3.102, 5.377, 4.672], [-1.552, 8.069, 4.675], [-1.552, 2.687, 4.672], [0.001, 5.377, 4.676], [0.0, 0.005, 4.675], [1.555, 2.69, 4.677], [1.549, 0.901, 5.29], [-4.655, 6.278, 5.264], [-3.108, 8.973, 5.271], [-3.101, 3.58, 5.279], [-1.551, 6.272, 5.276], [3.105, 3.588, 5.294], [-0.002, 3.58, 5.282], [-4.654, 6.276, 7.146], [-3.108, 8.977, 7.155], [-0.004, 3.58, 7.168], [-3.099, 3.581, 7.165], [-1.554, 6.271, 7.166], [1.547, 0.903, 7.184], [3.11, 3.59, 7.186], [-1.555, 8.08, 7.729], [-4.657, 8.072, 7.757], [0.013, 5.363, 7.764], [-3.112, 5.368, 7.765], [1.548, 2.707, 7.805], [4.656, 2.692, 7.811], [-1.549, 2.687, 7.828], [-1.547, 8.052, 9.6], [-4.657, 8.063, 9.63], [-0.006, 5.4, 9.633], [1.569, 2.706, 9.681], [-3.103, 5.382, 9.656], [-7.736, 8.058, 9.708], [-1.57, 2.683, 9.719], [-1.555, 6.276, 10.135], [-4.671, 6.268, 10.219], [1.569, 0.916, 10.26], [-3.093, 8.94, 10.253], [-3.122, 3.584, 10.292], [3.12, 3.575, 10.348], [-0.03, 3.607, 10.382], [-4.838, 6.273, 11.814], [-2.973, 8.617, 11.827], [-0.431, 4.2, 11.897], [-3.312, 3.607, 11.891], [0.446, 2.147, 11.952], [3.079, 3.329, 11.952], [-1.318, 6.563, 12.049], [-5.304, 8.808, 12.071], [-3.95, 7.338, 13.597], [-1.602, 8.638, 13.608], [0.19, 5.505, 13.691], [-2.097, 4.253, 13.656], [-4.21, 5.055, 13.747], [-3.715, 9.539, 13.786], [2.279, 4.705, 13.799], [2.023, 2.44, 13.828], [-0.386, 1.005, 13.877], [-0.101, 3.235, 13.884], [-6.062, 8.185, 13.976], [-1.904, 6.45, 14.061], [0.839, 1.724, 15.71], [-1.001, 4.871, 15.649], [-2.782, 7.986, 15.593], [3.133, 3.067, 15.739], [1.373, 6.215, 15.582], [-5.14, 6.66, 15.582], [1.079, 3.986, 15.693], [-0.678, 7.123, 15.737], [-2.572, 10.221, 15.718], [-1.242, 2.623, 15.742], [-3.099, 5.746, 15.718], [-4.848, 8.894, 15.744], [-0.076, 3.302, 17.616], [-1.891, 6.427, 17.588], [-3.709, 9.57, 17.639], [2.245, 4.626, 17.618], [-4.224, 5.091, 17.639], [-6.039, 8.222, 17.611], [0.186, 5.537, 17.549], [-1.642, 8.678, 17.546], [-0.337, 1.057, 17.608], [-2.156, 4.181, 17.561], [-3.965, 7.324, 17.545], [1.98, 2.392, 17.615], [-0.97, 4.866, 19.415], [-2.818, 7.994, 19.412], [3.172, 3.072, 19.456], [1.321, 6.201, 19.416], [-5.114, 6.657, 19.412], [0.806, 1.717, 19.475], [-0.736, 7.094, 19.494], [-2.533, 10.235, 19.515], [-1.252, 2.621, 19.512], [-3.056, 5.769, 19.492], [-4.879, 8.898, 19.519], [1.085, 3.967, 19.515]]}, "structure_relaxed_in_r2scan": {"lattice_angstrom": [[4.659, 2.69, 0.0], [-7.765, 8.069, 0.0], [2.152, -0.837, 35.983]], "species": ["Cu", "Cu", "Cu", "Cu", "Cu", "Cu", "Be", "Be", "Be", "Be", "Be", "Be", "Be", "Be", "Be", "Be", "Be", "Be", "Cu", "Cu", "Cu", "Cu", "Cu", "Cu", "Al", "Al", "Al", "Al", "Al", "Al", "Al", "N", "N", "N", "N", "N", "N", "N", "Al", "Al", "Al", "Al", "Al", "Al", "Al", "N", "N", "N", "N", "N", "N", "N", "Al", "Al", "Al", "Al", "Al", "Al", "Al", "N", "N", "N", "N", "N", "N", "N", "Al", "Al", "Al", "Al", "Al", "Al", "Al", "N", "N", "N", "N", "N", "N", "N", "Al", "Al", "Al", "Al", "Al", "Al", "Al", "N", "N", "N", "N", "N", "N", "N", "Al", "Al", "Al", "Al", "Al", "Al", "Al", "N", "N", "N", "N", "N", "N", "N", "Al", "Al", "Al", "Al", "Al", "Al", "Al", "N", "N", "N", "N", "N", "N", "N", "Al", "Al", "Al", "Al", "Al", "Al", "Al", "N", "N", "N", "N", "N", "N", "N", "Al", "Al", "Al", "Al", "Al", "Al", "Al", "N", "N", "N", "N", "N", "N", "N", "Be", "Be", "Be", "Be", "Cu", "Be", "Cu", "Cu", "Cu", "Cu", "Cu", "Cu", "Be", "Be", "Be", "Cu", "Cu", "Be", "Be", "Be", "Be", "Be", "Be", "Be", "Be", "Be", "Cu", "Cu", "Cu", "Cu", "Cu", "Cu", "Be", "Be", "Be", "Be", "Be", "Be", "Cu", "Cu", "Cu", "Cu", "Cu", "Cu", "Be", "Be", "Be", "Be", "Be", "Be", "Cu", "Cu", "Cu", "Cu", "Cu", "Cu"], "cartesian_positions_angstrom": [[-4.304, 5.032, -14.684], [-3.754, 9.486, -14.639], [-0.134, 3.251, -14.619], [-6.108, 8.188, -14.635], [-1.933, 6.367, -14.626], [2.177, 4.561, -14.643], [-4.035, 7.249, -14.517], [-2.244, 4.112, -14.51], [-1.687, 8.629, -14.516], [-0.429, 0.985, -14.502], [0.148, 5.495, -14.498], [1.952, 2.34, -14.495], [-3.153, 5.661, -12.877], [-1.328, 2.562, -12.857], [-2.625, 10.19, -12.823], [-4.907, 8.826, -12.817], [-0.747, 7.075, -12.79], [1.037, 3.914, -12.764], [-1.056, 4.815, -12.624], [-2.843, 7.903, -12.608], [0.755, 1.67, -12.594], [-5.206, 6.623, -12.536], [3.097, 2.996, -12.521], [1.293, 6.145, -12.465], [-3.101, 5.372, -10.316], [-1.552, 2.696, -10.311], [-4.646, 8.064, -10.3], [-0.002, 0.014, -10.299], [-1.556, 8.077, -10.29], [1.56, 2.682, -10.279], [-0.0, 5.376, -10.273], [-6.204, 8.958, -9.664], [3.103, 3.598, -9.66], [-3.106, 8.977, -9.667], [-1.557, 6.278, -9.673], [-4.651, 6.269, -9.669], [-3.104, 3.586, -9.659], [0.003, 3.581, -9.666], [-6.212, 8.962, -7.763], [-3.108, 8.966, -7.765], [-1.556, 6.276, -7.767], [-4.658, 6.273, -7.765], [3.104, 3.588, -7.759], [-0.002, 3.583, -7.762], [-3.107, 3.586, -7.758], [1.552, 2.687, -7.171], [-4.659, 8.066, -7.172], [-0.002, -0.001, -7.17], [-1.554, 8.069, -7.174], [-3.106, 5.379, -7.17], [-0.003, 5.378, -7.174], [-1.554, 2.69, -7.168], [-4.659, 8.068, -5.273], [-3.107, 5.379, -5.271], [-1.554, 8.068, -5.274], [-1.553, 2.689, -5.27], [-0.002, 5.379, -5.273], [-0.001, -0.001, -5.271], [1.552, 2.688, -5.272], [1.553, 0.895, -4.68], [-4.661, 6.276, -4.68], [-3.106, 8.965, -4.68], [-3.107, 3.585, -4.68], [-1.554, 6.275, -4.68], [3.104, 3.586, -4.679], [-0.0, 3.587, -4.679], [1.553, 0.897, -2.781], [-4.659, 6.276, -2.781], [-3.106, 8.966, -2.781], [-3.106, 3.586, -2.781], [-1.553, 6.276, -2.781], [3.106, 3.586, -2.781], [0.0, 3.586, -2.781], [-4.659, 8.069, -2.193], [-3.106, 5.38, -2.193], [-1.553, 8.069, -2.193], [-1.553, 2.69, -2.193], [0.0, 5.38, -2.193], [0.0, 0.0, -2.193], [1.553, 2.69, -2.193], [-4.659, 8.069, -0.294], [-3.106, 5.38, -0.294], [-1.553, 8.069, -0.294], [-1.553, 2.69, -0.294], [0.0, 5.38, -0.294], [0.0, 0.0, -0.294], [1.553, 2.69, -0.294], [1.553, 0.897, 0.294], [-4.659, 6.276, 0.294], [-3.106, 8.966, 0.294], [-3.106, 3.586, 0.294], [-1.553, 6.276, 0.294], [3.106, 3.586, 0.294], [0.0, 3.586, 0.294], [1.553, 0.897, 2.193], [-4.659, 6.276, 2.193], [-3.106, 8.966, 2.193], [-3.106, 3.586, 2.193], [-1.553, 6.276, 2.193], [3.106, 3.586, 2.193], [0.0, 3.586, 2.193], [-4.659, 8.069, 2.781], [-3.106, 5.38, 2.781], [-1.553, 8.069, 2.781], [-1.553, 2.69, 2.781], [0.0, 5.38, 2.781], [0.0, 0.0, 2.781], [1.553, 2.69, 2.781], [-4.663, 8.073, 4.68], [-3.104, 5.378, 4.678], [-1.554, 8.07, 4.681], [-1.555, 2.687, 4.675], [-0.002, 5.378, 4.681], [-0.003, 0.005, 4.68], [1.551, 2.689, 4.682], [1.547, 0.901, 5.283], [-4.656, 6.278, 5.257], [-3.11, 8.974, 5.262], [-3.103, 3.581, 5.271], [-1.552, 6.273, 5.27], [3.101, 3.589, 5.284], [-0.006, 3.58, 5.275], [-4.658, 6.277, 7.15], [-3.112, 8.976, 7.157], [-0.008, 3.582, 7.17], [-3.102, 3.581, 7.167], [-1.557, 6.273, 7.174], [1.545, 0.9, 7.19], [3.104, 3.591, 7.184], [-1.558, 8.081, 7.712], [-4.659, 8.071, 7.741], [0.01, 5.366, 7.748], [-3.115, 5.368, 7.745], [1.544, 2.707, 7.787], [4.648, 2.693, 7.784], [-1.552, 2.688, 7.81], [-1.551, 8.055, 9.602], [-4.66, 8.067, 9.636], [-0.012, 5.405, 9.635], [1.561, 2.703, 9.677], [-3.102, 5.388, 9.654], [-7.742, 8.054, 9.698], [-1.575, 2.688, 9.719], [-1.556, 6.282, 10.113], [-4.67, 6.267, 10.192], [1.562, 0.912, 10.217], [-3.092, 8.943, 10.225], [-3.125, 3.59, 10.272], [3.114, 3.575, 10.327], [-0.035, 3.613, 10.361], [-4.845, 6.265, 11.787], [-3.048, 8.649, 11.808], [-0.428, 4.202, 11.89], [-3.342, 3.613, 11.869], [0.429, 2.164, 11.946], [3.06, 3.34, 11.93], [-1.307, 6.563, 12.053], [-5.452, 8.719, 12.106], [-3.907, 7.289, 13.555], [-1.631, 8.704, 13.571], [0.228, 5.465, 13.667], [-2.107, 4.299, 13.614], [-4.275, 5.022, 13.741], [-3.781, 9.488, 13.825], [2.358, 4.732, 13.814], [2.016, 2.481, 13.787], [-0.323, 0.942, 13.819], [-0.132, 3.212, 13.9], [-5.969, 8.221, 14.095], [-1.842, 6.486, 14.096], [0.859, 1.714, 15.694], [-0.979, 4.877, 15.642], [-2.772, 7.973, 15.607], [3.158, 3.07, 15.722], [1.386, 6.206, 15.585], [-5.115, 6.67, 15.595], [1.102, 3.979, 15.67], [-0.646, 7.134, 15.758], [-2.563, 10.211, 15.736], [-1.22, 2.616, 15.754], [-3.081, 5.729, 15.717], [-4.811, 8.91, 15.801], [-0.044, 3.307, 17.604], [-1.869, 6.429, 17.589], [-3.679, 9.574, 17.656], [2.254, 4.621, 17.606], [-4.201, 5.086, 17.64], [-6.025, 8.219, 17.616], [0.203, 5.533, 17.569], [-1.622, 8.678, 17.578], [-0.324, 1.065, 17.62], [-2.13, 4.175, 17.574], [-3.943, 7.315, 17.588], [2.005, 2.385, 17.625], [-0.96, 4.866, 19.459], [-2.778, 8.002, 19.461], [3.176, 3.065, 19.481], [1.349, 6.208, 19.449], [-5.109, 6.647, 19.473], [0.84, 1.727, 19.506], [-0.714, 7.097, 19.518], [-2.514, 10.236, 19.514], [-1.231, 2.625, 19.496], [-3.038, 5.77, 19.497], [-4.854, 8.892, 19.532], [1.104, 3.967, 19.516]]}}], "notes_on_the_results": {"notes": ["the search could add or remove atoms at the chemical potentials given, as if from a reservoir, and the interface energy includes what that gained; had the two crystals been their only source, with pure elements left over, the same cells would give 1.82 J/m², or less if those elements reacted in turn"]}, "run_times": ["structure search with the learned potential PET-MAD, 8 runs (112 to 206 atoms): 677 to 1,554 s each on 16 vCPUs (AMD EPYC, Intel Xeon).", "r²SCAN relaxation in our DFT code, 4 runs (143 to 206 atoms): 197 to 587 s each on 16 vCPUs (AMD EPYC, Intel Xeon).", "r²SCAN single point in our DFT code (149 atoms): 500 s on 16 vCPUs (AMD EPYC).", "r²SCAN single point in our DFT code, 3 runs (143 to 206 atoms): 111 to 464 s each on 16 vCPUs (AMD EPYC, Intel Xeon)."]}